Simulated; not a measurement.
{"formula": "Zr2Ni6Zn", "space_group": "P-3m1", "property": "Bader charges", "method": {"name": "r²SCAN, with Bader's analysis of the density", "program": "our DFT code", "known_error": "In our tests on over 100 crystals, our DFT code's and VASP's mean charges of an element differed by 0.01 e in the median, and by about 0.3 e at most, in perchlorates, where our DFT code's match a calculation with all the electrons."}, "notes": ["A Bader charge is not an oxidation state: in a salt it's usually smaller, and in an alloy it also counts how the atoms share the space.", "Our own script averages the atoms' charges, and gives any maximum of the density on a bond between two like atoms of a non-metal or metalloid to those atoms.", "Electrons between the atoms, as in an electride, count as an atom's unless the density has a maximum there."], "values": {"mean_charges_e": {"Zr": 1.64, "Ni": -0.53, "Zn": -0.1}, "mean_basin_volumes_Å3": {"Zr": 13.5, "Ni": 13.3, "Zn": 12.5}}, "structure": {"cell": {"a": 5.044, "c": 5.406}, "sites": [["Zr", "2d", "1/3", "2/3", 0.1631], ["Ni", "6i", 0.1757, 0.8243, 0.6698], ["Zn", "1a", 0, 0, 0]], "relaxed_in": "r²SCAN", "starting_structure": "a calculated one from the Alexandria database"}, "ground_state": {"method": "r²SCAN", "program": "our DFT code", "energy_above_hull_meV_per_atom": 92, "magnetic_order": "none"}, "run_times": {"this_property": ["Our DFT code, r²SCAN single point with Bader charges (9 atoms, 900 k-points): 41 s on 4 vCPUs (Intel Xeon)."]}}